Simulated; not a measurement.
{"formula": "Sc6P3Se2S", "space_group": "C2/m", "property": "vacancy", "of": {"defect": "Se vacancy", "charge": 0}, "method": {"name": "r²SCAN supercell, relaxed in a fixed cell", "program": "dft", "known_error": "In 25 pure metals the vacancy's energy was 0.3 eV from the measured one on average and up to 1.1 eV off; no alloy or metallic compound was checked, and of magnetic compounds only two oxides, whose O vacancies were 0.3 and 0.9 eV too high."}, "notes": ["It is in a supercell of 48 atoms that repeats every 10.0 Å.", "In the compound the chemical potential of Se is at most its element's, and wherever it is lower, the vacancy costs less by as much."], "structure": {"cell": {"a": 16.552, "b": 3.766, "c": 7.612, "beta": 104.05}, "sites": [["Sc", "4i", 0.161, 0, 0.0975], ["Sc", "4i", 0.1684, 0, 0.569], ["Sc", "4i", 0.4945, 0, 0.7545], ["P", "2a", 0, 0, 0], ["P", "4i", 0.3326, 0, 0.6653], ["Se", "4i", 0.3337, 0, 0.1664], ["S", "2c", 0, 0, 0.5]], "relaxed_in": "r²SCAN", "starting_structure": "a calculated one from the Alexandria database"}, "values": {"formation_energy_with_its_atom_put_in_its_element_eV": 4.18, "the_same_with_no_atom_moved_eV": 4.22, "element_as": "trigonal Se (space group P3_121)", "change_of_net_moment_muB": 0.0}, "ground_state": {"method": "r²SCAN", "program": "dft", "energy_above_hull_meV_per_atom": 13, "magnetic_order": "none"}, "notes_on_the_results": {"notes": ["Relaxing moves the nearest atoms: 6 Sc by 0.01 Å outwards on average.", "A learned potential (PET-OMat) gave DFT its first guess, and found no other low minimum by pushing the atoms around this vacancy."]}, "run_times": {"this_property": ["The learned potential PET-OMat, relaxations of a supercell with a vacancy (47 atoms, 1 defect position): 23 s on 16 vCPUs (AMD EPYC).", "r²SCAN relaxation in a fixed cell, 2 runs (3×3×3 k-mesh, 4 steps): 65 s (48 atoms) and 1.8 min (47 atoms) on 16 vCPUs (Intel Xeon).", "r²SCAN single point, 5 runs: from 54 s (12 atoms, 720 k-points) to 8.1 min (47 atoms, 180 k-points) on 16 vCPUs, summing to 13 min.", "r²SCAN single point (12 atoms, 108 k-points): 40 s on 4 vCPUs (Intel Xeon).", "Together these used 4.3 vCPU-hours.", "Its runs, timed or not, include those on the perfect crystal, but not any shared ones behind its element's energy."]}}